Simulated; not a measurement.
{"formula": "C16H12Ag2N8", "space_group": "P-1", "property": "pair of antisites", "of": {"defect": "C and N on each other's sites", "charge": 0}, "method": {"name": "r²SCAN+rVV10 supercell, relaxed in a fixed cell", "program": "dft", "known_error": "It wasn't checked against measurement; in our tests larger cells changed it by up to 0.52 eV, and may change it by more where the two atoms aren't neighbours or leave their sites."}, "notes": ["Two nearby atoms of unlike elements, from among C and N, were exchanged in a supercell of 114 atoms that repeats every 10.7 Å, and all atoms were relaxed in the fixed cell.", "Only the neutral defect was calculated, though in a crystal with a gap a charged one may cost less.", "An element's sites are numbered in the order in which the structure lists them.", "The remaining notes are on the crystal's structure and ground state.", "The gap in r²SCAN+rVV10 is typically 20 to 30% too narrow, by our tests."], "structure": {"cell": {"a": 7.077, "b": 8.074, "c": 8.192, "alpha": 88.59, "beta": 71.57, "gamma": 72.58}, "sites": [["Ag", "2i", 0.0347, 0.3822, 0.2099], ["C", "2i", 0.1969, 0.8168, 0.4811], ["C", "2i", 0.2298, 0.9724, 0.0146], ["C", "2i", 0.2762, 0.6655, 0.0066], ["C", "2i", 0.3437, 0.805, 0.9361], ["C", "2i", 0.3556, 0.6498, 0.4893], ["C", "2i", 0.3613, 0.2597, 0.7294], ["C", "2i", 0.434, 0.3876, 0.6122], ["C", "2i", 0.4814, 0.2183, 0.2117], ["N", "2i", 0.1338, 0.1115, 0.0794], ["N", "2i", 0.2147, 0.5534, 0.0705], ["N", "2i", 0.2934, 0.5376, 0.6007], ["N", "2i", 0.335, 0.2348, 0.3336], ["H", "2i", 0.0402, 0.803, 0.5249], ["H", "2i", 0.1986, 0.92, 0.5646], ["H", "2i", 0.1909, 0.2992, 0.7783], ["H", "2i", 0.2287, 0.8607, 0.351], ["H", "2i", 0.4183, 0.2487, 0.8399], ["H", "2i", 0.4193, 0.1307, 0.661]], "relaxed_in": "r²SCAN+rVV10", "starting_structure": "a measured one from the Crystallography Open Database"}, "values": {"energy_to_exchange_two_nearby_atoms_eV": 0.93}, "ground_state": {"method": "r²SCAN+rVV10", "program": "dft", "energy_above_hull_meV_per_atom": 315, "magnetic_order": "none"}, "notes_on_the_results": {"notes": ["The cheapest pair is C3–N2 (1.16 Å), whose exchange takes 0.93 eV.", "The mean distance to the atoms that were nearest to each site goes from 1.16 to 1.17 Å with N on C3's site (1 C) and from 1.16 to 1.17 Å with C on N2's site (1 N).", "The crystal's gap in r²SCAN+rVV10 is 2.71 eV, and the swap leaves no level deep in it, and no free electrons or holes.", "A learned potential (PET-OMat) finds the crystal itself ready to distort, which may be its own error, so DFT started from the undistorted crystal. Other minima weren't looked for, and one may be lower. Also relaxed: C2–N1 (1.16 Å), 0.06 eV higher; C7–N3 (1.34 Å), 0.17 eV higher; C5–N3 (1.34 Å), 0.18 eV higher; C6–N4 (3.32 Å), 0.27 eV higher; C8–N4 (1.17 Å), 0.28 eV higher; C1–N4 (3.73 Å), 0.28 eV higher; C6–N3 (2.44 Å), 0.32 eV higher; C1–N4 (3.85 Å), 0.34 eV higher; C1–N3 (2.43 Å), 0.50 eV higher; C1–N1 (3.57 Å), 0.74 eV higher; C6–N2 (3.40 Å), 1.45 eV higher; C6–N2 (3.71 Å), 1.46 eV higher; and 31 more. The relaxation kept any symmetry that the pair has, which may be all that stops its atoms from going back.", "The remaining notes are on the crystal's structure and ground state.", "Its volume ends 8% smaller and its cell's c ends 6% shorter than in the measured structure from which it began. The calculation leaves out thermal and zero-point expansion."]}, "run_times": {"this_property": ["The learned potential PET-OMat, relaxations of a supercell with an antisite pair (114 atoms, 44 defect positions): 10 min on 16 vCPUs (AMD EPYC).", "r²SCAN+rVV10 relaxation in a fixed cell, 45 runs (114 atoms, 8 k-points): from 40 s (7 steps) to 2.6 min (28 steps) on 16 vCPUs (AMD EPYC), summing to 63 min.", "r²SCAN+rVV10 single point, 92 runs: from 9 s (38 atoms, 24 k-points) to 76 s (114 atoms, 8 k-points, spin-polarised) on 16 vCPUs (AMD EPYC), summing to 62 min.", "Together these used 36 vCPU-hours.", "Its runs, timed or not, include those on the perfect crystal."]}}